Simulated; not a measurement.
{"material": "amorphous Ta₇₃Ti₁₉Zr₈ oxide", "nominal_atomic_percent": {"O": 70.28, "Ta": 21.69, "Ti": 5.65, "Zr": 2.38}, "how_its_cells_were_made": "The learned potential PET-MAD-S 1.6 cooled 6 melts of about 101 atoms (starting temperature 3900 to 4500 K) at 87 to 99 K/ps, with its pressure corrected to DFT's, to 45% of their starting temperature, and then to 300 K in a few ps. VASP, in r²SCAN+rVV10 without spin, then relaxed each glass's atoms and volume at 0 K. Springs kept the hot anions from pairing. So fast a quench leaves more disorder than a real glass has, and the composition may really crystallise or unmix.", "cell": "Number 3 of 6. One cell's values scatter about the glass's.", "atoms_in_the_cell": {"O": 71, "Ta": 22, "Ti": 6, "Zr": 2}, "structure": {"method": "A learned potential's quench, last relaxed in r²SCAN+rVV10 by our DFT code.", "cubic_cell_side_angstrom": 11.036, "positions_angstrom": {"O": [[10.33, 1.31, 5.59], [5.4, 7.47, 7.0], [9.14, 2.35, 3.29], [2.86, 9.93, 1.67], [4.79, 3.88, 6.09], [5.98, 1.97, 7.14], [4.0, 3.94, 0.73], [1.94, 0.09, 4.02], [10.45, 3.42, 1.47], [6.09, 4.49, 8.11], [8.56, 8.99, 8.5], [9.66, 1.34, 10.89], [0.1, 0.28, 2.08], [5.84, 0.27, 3.73], [4.42, 10.71, 7.34], [5.51, 10.58, 1.02], [6.98, 7.29, 3.48], [0.15, 3.01, 7.81], [3.33, 1.67, 8.88], [0.37, 5.47, 3.13], [5.63, 2.67, 10.09], [3.47, 6.29, 2.06], [0.99, 2.6, 3.6], [6.97, 5.48, 5.62], [0.66, 8.01, 8.51], [3.74, 4.42, 8.84], [10.52, 9.8, 10.11], [3.53, 5.82, 6.87], [2.34, 7.39, 10.97], [5.53, 7.97, 1.05], [3.05, 8.48, 6.09], [3.55, 3.71, 3.59], [9.78, 9.69, 6.09], [7.65, 0.69, 5.15], [6.8, 6.72, 8.81], [9.28, 6.21, 8.19], [6.83, 2.95, 4.55], [2.29, 3.14, 5.76], [7.26, 4.58, 10.63], [3.75, 1.22, 2.47], [9.2, 5.76, 1.27], [0.33, 8.84, 1.23], [2.2, 9.95, 9.59], [1.53, 0.61, 7.03], [1.83, 5.98, 5.23], [8.33, 0.39, 2.1], [9.94, 6.23, 5.82], [4.52, 6.35, 4.46], [9.43, 0.86, 8.16], [8.39, 3.94, 7.34], [9.71, 4.38, 9.63], [1.38, 4.84, 0.1], [4.08, 1.22, 5.25], [0.58, 7.96, 6.06], [3.24, 7.42, 8.59], [8.88, 4.91, 3.84], [5.98, 5.3, 1.95], [7.98, 7.83, 6.25], [6.5, 2.49, 1.84], [10.75, 6.92, 10.8], [7.17, 10.67, 7.28], [5.84, 9.47, 5.71], [10.72, 3.85, 5.51], [7.4, 10.86, 10.33], [9.72, 7.55, 3.54], [4.59, 8.78, 3.47], [8.12, 8.59, 0.57], [0.85, 5.59, 7.67], [4.68, 6.11, 10.39], [5.83, 8.99, 9.28], [1.33, 8.3, 3.6]], "Ta": [[9.04, 0.26, 6.4], [5.26, 6.96, 2.61], [6.83, 8.77, 7.55], [1.34, 9.94, 2.66], [10.52, 3.86, 3.49], [2.82, 1.91, 3.93], [5.69, 0.39, 5.88], [2.0, 7.07, 7.12], [10.51, 4.94, 0.17], [4.78, 2.91, 8.51], [8.24, 6.48, 4.66], [5.87, 3.85, 0.73], [2.83, 0.03, 8.19], [1.01, 8.53, 10.34], [3.39, 4.75, 5.15], [10.31, 4.65, 7.25], [9.15, 10.98, 9.76], [3.1, 5.65, 0.37], [6.46, 9.29, 11.01], [7.32, 1.52, 3.27], [4.73, 6.21, 8.47], [7.8, 5.11, 8.9]], "Ti": [[4.51, 10.53, 2.48], [9.85, 1.42, 1.68], [4.57, 8.09, 5.34], [6.64, 3.77, 6.12], [0.73, 2.24, 6.33], [0.4, 6.98, 4.39]], "Zr": [[9.91, 7.95, 7.25], [9.63, 7.68, 1.44]]}}, "density": {"method": "The volume that VASP's r²SCAN+rVV10 gave after the learned potential's quench.", "known_error": "It was 4% from the measured density (root mean square) in 45 oxide glasses and dense films.", "g_per_cm3": 6.9}, "thermal_conductivity": {"method": "Calculated by the harmonic theory of Allen and Feldman, in r²SCAN+rVV10 without spin, by our plane-wave PAW DFT code. That relaxed the cell's atoms again at its volume, to 0.003 eV/Å, and found its force constants by perturbation theory, at 500 eV and Γ. They were interpolated to 4×4×4 wavevectors, with the long-ranged forces of the Born charges. A mode's diffusivity sums its couplings to the others by the heat flux, and we gave that sum's delta function a Gaussian's standard deviation of 1.1 meV, which is four spacings of the lower half of the modes. The modes have Bose–Einstein statistics, and the structure is frozen at every temperature. Anharmonicity, the long free paths of sound waves, any electrons' heat and a film's interfaces are left out.", "known_error": "It usually reads low, and it failed its check on films. For about 55 bulk oxide glasses at room temperature, it gave a median 0.8 of the measured value, and 0.65 to 1.1 for eight in ten. About a quarter of those were measured as diffusivities, which we multiplied by our own heat capacities. For 19 oxide and nitride films the median was 0.8 too, but that range was 0.5 to 1.6, and it predicted the changes between one laboratory's films no better than assuming none. In–Zn and In–Ga–Zn oxides read 0.45 to 0.75, and no oxide of Hf or Zr could be checked. Other temperatures are nearly unchecked, and the cold values can be much lower still, as Si₃N₄'s was at 100 K.", "at_300_k_w_per_m_k": 0.722, "along_x_y_and_z_at_300_k_w_per_m_k": [0.804, 0.705, 0.658], "by_temperature_w_per_m_k": {"100 K": 0.352, "150 K": 0.487, "200 K": 0.589, "250 K": 0.666, "300 K": 0.722, "400 K": 0.797, "500 K": 0.841, "600 K": 0.868}}, "dielectric_response": {"method": "Perturbation theory in r²SCAN+rVV10 by our DFT code, on a shifted 2×2×2 mesh, with the ions' part from the harmonic modes at Γ. One soft mode can dominate that part in a cell.", "known_error": "These weren't themselves checked against measurements. In 356 oxide cells both constants were a median 2% above those of a method in VASP, whose static constant erred by about 25% against measured oxides. That one was 1.6 to 1.8 times too high for five of nine films with much La or Zr, and only 0.4 to 0.6 of the four highest measured constants, those of Nb₂O₅, SrTa₂O₆, LaLuO₃ and a bismuth borate.", "electronic_dielectric_constant": 4.57, "static_dielectric_constant": 23.9, "mean_born_charges_e": {"O": -2.55, "Ta": 6.38, "Ti": 5.11, "Zr": 4.98}}, "run_times": ["r²SCAN+rVV10 relaxation, perturbation theory with a field and Allen–Feldman sums in our DFT code (101 atoms): 663 s on 16 vCPUs (AMD EPYC)."]}